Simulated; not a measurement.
{"formula": "NaW2O5(AsO4)", "space_group": "P2_12_12_1", "property": "refractive index and optical absorption", "method": {"name": "r²SCAN by independent particles, moved to HSE06's gap, without excitons, local fields, phonons or spin–orbit coupling", "program": "dft", "known_error": "In our tests on 54 crystals with direct gaps over 1.2 eV, it missed the refractive index measured below the gap by 3% on average, while Abbe numbers were about a quarter too high, and absorption near the edge was often only half the measured."}, "notes": ["If p, d or f levels of W form a band edge, spin–orbit coupling mixes them, which can brighten a weak or forbidden transition, though not one that parity forbids, and can shrink the spread between polarisations.", "The onsets share the error of HSE06's gap. In our tests on 25 oxides of early transition metals to which it gave 2 to 4 eV, HSE06 missed the measured gap, mostly an edge of absorption, by 0.4 eV on average, and was usually too wide.", "The remaining notes are on the crystal's structure and ground state.", "The gap in r²SCAN is typically 20 to 30% too narrow, by our tests."], "caution": "Some of these results are doubtful; see the notes after them.", "structure": {"cell": {"a": 4.91, "b": 8.693, "c": 16.613}, "sites": [["Na", "4a", 0.18, 0.0179, 0.3908], ["W", "4a", 0.1116, 0.1091, 0.6547], ["W", "4a", 0.1389, 0.6178, 0.4567], ["As", "4a", 0.1308, 0.2292, 0.2293], ["O", "4a", 0.0131, 0.2709, 0.1381], ["O", "4a", 0.048, 0.7514, 0.8991], ["O", "4a", 0.1048, 0.649, 0.7457], ["O", "4a", 0.1048, 0.7521, 0.1965], ["O", "4a", 0.1295, 0.4466, 0.8708], ["O", "4a", 0.1356, 0.9726, 0.0822], ["O", "4a", 0.1542, 0.2028, 0.9781], ["O", "4a", 0.2195, 0.4987, 0.0285], ["O", "4a", 0.2206, 0.0453, 0.2437]], "relaxed_in": "r²SCAN", "starting_structure": "a calculated one from the Materials Project"}, "values": {"refractive_index_at_long_wavelengths": 2.01, "electronic_permittivity": 4.04, "refractive_index_at_589_nm": 2.08, "refractive_index_at_589_nm_by_polarisation": {"along a": 2.11, "along b": 2.1, "along c": 2.02}, "birefringence_at_long_wavelengths": 0.068, "birefringence_at_589_nm": 0.087, "abbe_number": 20, "onset_of_direct_absorption_at_1_per_μm_eV": 3.88, "onset_above_band_gap_eV": 0.63, "onset_of_direct_absorption_at_10_per_μm_eV": 4.24, "direct_absorption_at_589_nm_per_μm": 0, "efficiency_of_an_ideal_solar_cell_0.5_μm_thick_by_direct_absorption_percent": 0.8}, "ground_state": {"method": "r²SCAN", "program": "dft", "energy_above_hull_meV_per_atom": 0, "magnetic_order": "none"}, "notes_on_the_results": {"notes": ["Every transition is moved up by 0.94 eV, which makes the least direct gap 3.24 eV, as in HSE06. That is also its band gap.", "The transition across r²SCAN's least direct gap, at Γ, is forbidden or nearly so: its Kane energy 2|p|²/m is under 0.01 eV. The first transition at that point whose mean Kane energy is 1 eV or more lies 1.02 eV higher.", "Direct absorption that is under 1 per μm, but can still matter in a thick piece, begins at the least direct gap of 3.24 eV.", "Some polarisation reaches 1 per μm at 3.31 eV, but from 3.45 to 3.81 eV none does, and only at 4.02 eV do they all. By axis, it is first reached at 3.31 eV along a, 4.02 eV along b and 3.92 eV along c. In between, the strongest absorption falls back to 0.45 per μm, at 3.72 eV.", "Up to 10 eV, the mean ε₂, smoothed by 0.1 eV, has a peak of 5.6 at 6.2 eV.", "A weaker band lies below the main absorption, and the onset at 1 per μm may be either's."]}, "run_times": {"this_property": ["HSE06 single point with band energies (52 atoms, 18 k-points, bands at 6 k-points): 78 s on 32 vCPUs (AMD EPYC).", "r²SCAN single point with independent-particle optics (52 atoms, 24 k-points, 405 bands, k·p interpolation between the k-points): 2.2 min on 16 vCPUs (AMD EPYC).", "r²SCAN single point with independent-particle optics (52 atoms, 24 k-points, 1 k-point for the optics, 113 empty bands): 67 s on 16 vCPUs (AMD EPYC).", "Together these used 95 vCPU-minutes."]}}